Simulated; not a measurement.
{"formula": "ZnAl2O4", "space_group": "Fd-3m", "property": "point defect", "of": {"defect": "O vacancy"}, "method": {"name": "r²SCAN supercell at one k-point, searched from several starting structures in PBEsol, corrected for its size, and set against HSE06's band edges, with the energies of the states that are stable or nearly so from a larger supercell of 182 atoms", "program": "VASP 6.6.1, with our DFT code for the band edges and the permittivity, and pydefect 0.10.1 for the correction", "known_error": "Seven anion vacancies' levels were 0.6 eV from measured ones on average; formation energies were 0.5 eV off for Schottky and Frenkel pairs, nearly all in halides, and a like calculation of neutral oxygen vacancies was 0.8 eV off; those tests had no larger supercell."}, "notes": ["Charges from +2 to 0 were calculated, in a supercell of 84 atoms whose images lie 9.9 Å apart. There, at one mean-value k-point, away from Γ, VASP relaxed seven defect structures with PBEsol, and then, with r²SCAN, the best at each charge that the defect held. A relaxation stops, often at its first step in the second functional, once it is predicted to gain under 4 meV more in the first or 8 meV in the second, and that gain is counted. One that runs out of steps may have up to 50 meV left. The size correction (after Kumagai and Oba) uses a static permittivity of 8.6.", "The remaining notes are on the crystal's structure and ground state.", "The gap in r²SCAN is typically 20 to 30% too narrow, by our tests."], "caution": "Some of these results are doubtful; see the notes after them.", "values": {"host_band_gap_eV": 5.99, "stable_charges": [2, 1, 0], "further_charges_may_be_stable": true, "transition_levels": [{"charges": "+2/+1", "above_valence_band_eV": 2.9, "below_conduction_band_eV": 3.09}, {"charges": "+1/0", "above_valence_band_eV": 3.16, "below_conduction_band_eV": 2.82}], "formation_energy_with_fermi_level_at_valence_band_top_eV": {"+2": -3.53, "+1": -0.64, "0": 2.53}, "formation_energy_with_fermi_level_in_mid_gap_eV": 2.36, "growth_for_these_energies": {"favours_the_defect": "most", "chemical_potentials_from_elements_at_0_K_eV": {"O": -3.73}, "in_equilibrium_with": ["elemental Zn", "solid Al₂O₃ from the Materials Project"]}, "opposite_growth": {"chemical_potentials_from_elements_at_0_K_eV": {"O": -1.1}, "in_equilibrium_with": ["O₂ gas at 1000 K and 1 bar"], "adds_to_formation_energy_eV": 2.63}, "unpaired_electrons": {"+2": 0, "+1": 1, "0": 0}, "capture_of_a_carrier": {"charge_before": 2, "captures": "electron", "zero_phonon_line_eV": 3.09, "relaxation_energy_eV": 1.46, "mean_phonon_energy_meV": 54, "huang_rhys_factor": 27.2, "classical_barrier_to_nonradiative_capture_eV": 0.45, "emission_peak_if_radiative_eV": 1.62, "emission_width_at_300_K_eV": 0.75}}, "structure": {"origin_choice": 2, "cell": {"a": 8.079}, "sites": [["Zn", "8a", 0.125, 0.125, 0.125], ["Al", "16d", 0.5, 0.5, 0.5], ["O", "32e", 0.2641, 0.2641, 0.2641]], "relaxed_in": "r²SCAN", "starting_structure": "a measured one from the Crystallography Open Database"}, "ground_state": {"method": "r²SCAN", "program": "our DFT code", "energy_above_hull_meV_per_atom": 0, "magnetic_order": "none"}, "notes_on_the_results": {"notes": ["Aligned by the mean electrostatic potential, HSE06's valence-band top lies 0.95 eV below r²SCAN's, and its conduction-band bottom 0.25 eV above r²SCAN's, whose gap is 4.79 eV with the supercell's settings. Unless it is said below, a deep level stays put while those edges move, so its depth changes by that edge's shift.", "With r²SCAN, VASP also relaxed the states that are stable or nearly so in a larger supercell, of 182 atoms whose images lie 12.8 Å apart, and corrected them likewise. That changed their energies by −0.08 eV at +2, −0.02 eV at +1 and −0.03 eV at 0. The results include those changes, while the structures, the relaxation that follows a capture and any other state's energy are the first cell's. Counting from the valence-band top, the first cell alone gave (+2/+1) at 2.84 eV; (+1/0) at 3.17 eV.", "At a charge of +2, its 3 nearest Al (at first 1.91 Å away) move about 0.25 Å outwards, and its nearest Zn (at first 1.95 Å away) moves about 0.45 Å outwards. At a charge of +1, with one unpaired electron and 31% of the atoms' spin on one Zn, its 3 nearest Al (at first 1.91 Å away) move about 0.15 Å outwards, and its nearest Zn (at first 1.95 Å away) moves about 0.1 Å inwards. At a charge of 0, its 3 nearest Al (at first 1.91 Å away) move by under 0.05 Å on average, and its nearest Zn (at first 1.95 Å away) moves about 0.45 Å inwards.", "At a charge of +2 the defect can capture an electron from the conduction-band bottom, which frees 3.09 eV. The atoms then move, by 4.4 amu^½ Å in mass-weighted distance, and give 1.46 eV to phonons, so the emission peaks at 1.62 eV. Of that relaxation, 0.39 eV is the correction for the cell's size, mostly for the ions' polarisation beyond it. The motion and its forces are only those within the cell. By the forces that set off that motion, the phonons' mean energy is 54 meV, and so the Huang–Rhys factor is 27. That makes the band 0.66 eV wide at half its height in the cold, and 0.75 eV at 300 K. The two states' parabolas cross 0.45 eV up, which is the classical barrier to capture without light. Any error in HSE06's gap passes into these energies. Stiff modes rule the phonons' mean energy, so the Huang–Rhys factor is a lower bound. In our tests in GaN, this method's emission peaks were 0.15 to 0.9 eV too low.", "No run was made at a negative charge, since the search stops where PBEsol shows no level of the defect's own for more electrons, so such a state isn't ruled out.", "O₂ is taken as no richer than at 1000 K and 1 bar, and all else is at 0 K. With the Fermi level less than 1.77 eV above the valence-band top its energy is below zero, so it would form until it had pushed the Fermi level back.", "HSE06 often makes so wide a gap too narrow, by a few tenths of an eV or, in the widest, by over 2 eV, so levels may lie further from one edge or both than is given, and one just inside the true gap may be missed. The edges' error also passes into the formation energies of charged states, and of those with a shallow or localised carrier."]}, "run_times": {"this_property": ["Our DFT code, r²SCAN single point (14 atoms, 4×4×4 k-mesh): 7 s on 4 vCPUs (Intel Xeon Platinum 8488C).", "Our DFT code, HSE06 single point (14 atoms, 4×4×4 k-mesh): 12 s on 16 vCPUs (AMD EPYC).", "Our DFT code, r²SCAN single point with band energies (14 atoms, 5×5×5 k-mesh, bands at 4 k-points): 7 s on 4 vCPUs (AMD EPYC).", "Our DFT code, r²SCAN DFPT Γ-point phonons, permittivity and Born charges with their ground state (14 atoms, 4×4×4 k-mesh, further k-points of its own for the field's response): 27 s on 4 vCPUs (Intel Xeon 6975P-C).", "pydefect, finite-size charge corrections, 10 runs: 2 to 3 s each on 4 vCPUs, summing to 22 s.", "Its runs, timed or not, include those on the perfect crystal, and any on an element, but not those behind its hull of competing phases."]}}